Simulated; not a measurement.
{"formula": "CaNiAl", "space_group": "Pnma", "property": "electric field gradients and quadrupole couplings", "method": {"name": "r²SCAN", "program": "our DFT code", "known_error": "In our tests on 74 crystals, 83 quadrupole couplings of various elements lay typically 10% from the measured ones, and within 25% four times in five, though small ones can be far off."}, "notes": ["The gradients are for atoms at rest. Vzz is the tensor's principal value of largest size. A coupling is the size of eQVzz/h, for the isotope's tabulated quadrupole moment Q (Stone, IAEA, INDC(NDS)-0833, 2021).", "The gradient at Ni is less sure than the known error says. In our repeats of gradients over 0.3 × 10²¹ V/m² that passed our other checks, our DFT code's and VASP's sizes differed by over a quarter at 17 of 48 sites of Ni and 12 of 44 of Ir, against 4% of all others."], "caution": "Some of these results are doubtful; see the notes after them.", "structure": {"cell": {"a": 6.966, "b": 4.102, "c": 7.8}, "sites": [["Ca", "4c", 0.0295, 0.25, 0.173], ["Ni", "4c", 0.2893, 0.25, 0.8748], ["Al", "4c", 0.1343, 0.25, 0.5565]], "relaxed_in": "r²SCAN", "starting_structure": "a calculated one from the Alexandria database"}, "values": {"sites": {"Ca": {"Vzz_1e21_V_per_m2": 1.67, "asymmetry": 0.07, "isotope": "43Ca", "quadrupole_coupling_size_MHz": 1.64, "highest_NQR_line_MHz": 0.352}, "Ni": {"Vzz_1e21_V_per_m2": 1.66, "asymmetry": 0.1, "isotope": "61Ni", "quadrupole_coupling_size_MHz": 6.51, "highest_NQR_line_MHz": 3.26}, "Al": {"Vzz_1e21_V_per_m2": -1.31, "asymmetry": 0.25, "Vzz_axis": "at 42° to its shortest bond (to Ni)", "isotope": "27Al", "quadrupole_coupling_size_MHz": 4.64, "highest_NQR_line_MHz": 1.38}}}, "ground_state": {"method": "r²SCAN", "program": "our DFT code", "energy_above_hull_meV_per_atom": 109, "magnetic_order": "none"}, "notes_on_the_results": {"notes": ["By Löwdin's projections, Al's p orbital along the axis of Vzz holds 0.92 electrons, and the two across it 0.78 each on average. These counts move charge from anions to cations, so they compare only between sites with like neighbours, and to about 0.03 electron. In our tests an imbalance of under 0.2 electron followed the gradient poorly.", "At Ca and Ni, a coarser mesh of k-points may change the gradient by up to a quarter, or by 0.04 × 10²¹ V/m² where it is small.", "The remaining notes are on the crystal's structure and ground state.", "Another structure of this formula, one built by analogy with a form of CaPdAl, in space group Pbcm, lies 42 meV per atom below the crystal."]}, "run_times": {"this_property": ["Our DFT code, r²SCAN single point with electric field gradients, 2 runs (12 atoms): 7 s (420 k-points) and 12 s (840 k-points) on 16 vCPUs (AMD EPYC).", "Our DFT code, r²SCAN single point (12 atoms, 420 k-points): 11 s on 16 vCPUs (AMD EPYC).", "Together these used 8.0 vCPU-minutes."]}}